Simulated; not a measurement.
{"formula": "La2IrCu3Sn4", "space_group": "P-4m2", "property": "orbital make-up of the electronic states", "method": {"name": "r²SCAN, with Löwdin's projections of the states", "program": "our DFT code", "known_error": "In our tests on 61 crystals, our DFT code and VASP agreed within 0.05 eV on a centre and 1 point on a share nine times in ten, but another choice of orbitals often changes a share by 10 to 60% of itself, and typically moves a centre by 0.1 eV, or by 0.3 for an early metal's d and 0.7 for a metal's p."}, "notes": ["Our DFT code projects the states on free atoms' orbitals, made orthogonal by Löwdin's method, and our own script averages over energy, so counts and shares are approximate.", "A shell's centre is the mean energy of the middle 80% of its filled states, over all its element's atoms, and its marks are the means around their 10% and 90% points. Its count includes its share of the bonds, so a formally empty shell has one too.", "Energies are from the Fermi level, and states are counted down to −12 eV, or −17 for La 5d, Sn 5s and Sn 5p. A shell may have gaps between its marks, so its centre is a mean and needn't be a level. Weight in a distant band can pull a mark far out, and the centre too.", "Densities of states are of both spins, and are converged to about 5%, except beside narrow peaks and in dips. Those at the Fermi level are averaged over about 0.1 eV, so beside a steep edge they take in its tail.", "The rest of the states lies in shells that aren't named, such as most elements' outer s, or in no orbital, as between the atoms. Most metals' empty p shells aren't projected on, so their neighbours' counts and shares take in part of that weight.", "The d shell of La is wide enough to take in part of the neighbours' states, so its weight in the filled states and at the Fermi level can be too high.", "The f shell of La is empty in the free atom, so its count is mixed in from other states, and its weight in the filled states and at the Fermi level depends much on the projection.", "These states are calculated without spin–orbit coupling, which would split Ir 5d and Sn 5p."], "values": {"filled_shells": {"La 5d": {"electrons_per_atom": 2.2, "centre_eV": -2.37, "lower_mark_eV": -7.0, "upper_mark_eV": -0.3}, "La 4f": {"electrons_per_atom": 0.2, "centre_eV": -1.68, "lower_mark_eV": -4.6, "upper_mark_eV": -0.2}, "Ir 5d": {"electrons_per_atom": 8.2, "centre_eV": -2.43, "lower_mark_eV": -4.2, "upper_mark_eV": -0.7}, "Cu 3d": {"electrons_per_atom": 9.7, "centre_eV": -3.39, "lower_mark_eV": -4.1, "upper_mark_eV": -2.5}, "Sn 5s": {"electrons_per_atom": 1.4, "centre_eV": -7.75, "lower_mark_eV": -9.7, "upper_mark_eV": -2.8}, "Sn 5p": {"electrons_per_atom": 2.9, "centre_eV": -3.08, "lower_mark_eV": -6.0, "upper_mark_eV": -0.7}}, "states_at_the_fermi_level_per_eV_per_atom": 0.47, "mean_states_per_eV_per_atom_in_ranges_from_the_fermi_level": {"−1.5 to 0 eV": 0.55, "−0.3 to 0 eV": 0.5, "0 to 0.3 eV": 0.43, "0 to 1.5 eV": 0.38}, "shares_at_the_fermi_level_percent": {"Sn 5p": 28, "La 5d": 26, "Ir 5d": 21, "Cu 3d": 7, "Sn 5s": 5, "La 4f": 4, "the rest": 9}, "states_at_the_fermi_level_per_eV_per_atom_of_its_element": {"La 5d": 0.61, "La 4f": 0.1, "Ir 5d": 0.96, "Cu 3d": 0.1, "Sn 5s": 0.063, "Sn 5p": 0.33}}, "structure": {"cell": {"a": 4.525, "c": 10.586}, "sites": [["La", "2g", 0, 0.5, 0.2381], ["Ir", "1a", 0, 0, 0], ["Cu", "1b", 0.5, 0.5, 0], ["Cu", "2g", 0, 0.5, 0.6316], ["Sn", "1c", 0.5, 0.5, 0.5], ["Sn", "1d", 0, 0, 0.5], ["Sn", "2g", 0, 0.5, 0.8724]], "relaxed_in": "r²SCAN", "starting_structure": "a calculated one from the Alexandria database"}, "ground_state": {"method": "r²SCAN", "program": "our DFT code", "energy_above_hull_meV_per_atom": 54, "magnetic_order": "none"}, "notes_on_the_results": {"notes": ["Within 1.5 eV of the Fermi level the density of states, per eV and atom and averaged over about 0.1 eV, is highest (0.63) at −1.40 eV. Within 1.5 eV of the Fermi level it is lowest (0.23) at +0.90 eV."]}, "run_times": {"this_property": ["Our DFT code, r²SCAN single point with density of states (10 atoms, 256 k-points, 1,575-point k-mesh for the density of states): 45 s on 16 vCPUs (Intel Xeon)."]}}